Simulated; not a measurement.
{"formula": "GaV3O9", "space_group": "C2/c", "property": "effective masses", "method": {"name": "r²SCAN without spin–orbit coupling or phonons, as the bare bands' conductivity masses, averaged over each edge's carriers at 300 K", "program": "The DFT code and BoltzTraP2 26.3.1"}, "notes": ["A carrier's mass is the harmonic mean over directions.", "The distance to the next band is the least at one k-point, among the states within 0.1 eV of the edge.", "Coordinates of k are in the reciprocal axes of the conventional cell.", "The remaining notes are on the crystal's structure and ground state.", "In our tests on thirteen oxides of pentavalent V, the gap in r²SCAN was from 13% narrower than the measured one to 30% wider, and more often wider."], "caution": "Some of these results are doubtful; see the notes after them.", "values": {"electron_mass_mₑ": 4.3, "electron_masses_by_direction_mₑ": {"at 7° from c": 3.3, "at 7° from the normal to the bc plane": 4.6, "along b": 5.7}, "electron_density_of_states_mass_mₑ": 5.3, "effective_density_of_conduction_states_at_300_K_per_cm3": 3.1e+20, "conduction_bottom_at": "near k = (1, 0.19, 0)", "distance_to_the_next_conduction_band_eV": 0.06, "hole_mass_mₑ": 7.3, "hole_masses_by_direction_mₑ": {"at 9° from the normal to the bc plane": 3.3, "at 9° from c": 15, "along b": 26}, "hole_density_of_states_mass_mₑ": 8.0, "effective_density_of_valence_states_at_300_K_per_cm3": 5.7e+20, "valence_top_at": "Γ", "distance_to_the_next_valence_band_eV": 0.04}, "structure": {"cell": {"a": 13.937, "b": 6.938, "c": 9.948, "beta": 125.86}, "sites": [["Ga", "4c", 0.25, 0.25, 0], ["V", "4e", 0, 0.4815, 0.25], ["V", "8f", 0.1228, 0.1033, 0.1814], ["O", "4a", 0, 0, 0], ["O", "8f", 0.0732, 0.3318, 0.1949], ["O", "8f", 0.1007, 0.3823, 0.9082], ["O", "8f", 0.1645, 0.0321, 0.8443], ["O", "8f", 0.2334, 0.1286, 0.1637]], "relaxed_in": "r²SCAN", "starting_structure": "a calculated one from the Alexandria database"}, "ground_state": {"method": "r²SCAN", "program": "dft", "energy_above_hull_meV_per_atom": 4, "magnetic_order": "none"}, "notes_on_the_results": {"on_the_method": {"known_error": "We have no test on bands as narrow as its electrons' and holes', whose masses depend strongly on the functional, and whose real carriers often hop as small polarons."}}, "run_times": {"this_property": ["r²SCAN single point with band energies, 5 runs (26 atoms, 30 k-points): from 9 s (bands at 44 k-points) to 36 s (bands at 320 k-points) on 16 vCPUs (AMD EPYC), summing to 2.2 min.", "BoltzTraP2, band interpolation and Boltzmann transport (26 atoms, 11 bands, 503 irreducible k-points): 5 s on 4 vCPUs (AMD EPYC).", "Together these used 35 vCPU-minutes."]}}